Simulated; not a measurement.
{"material": "amorphous Zr₅₁P₂₀Ta₁₉Cu₁₀", "nominal_atomic_percent": {"Cu": 10.0, "P": 20.0, "Ta": 19.0, "Zr": 51.0}, "how_its_cells_were_made": "The learned potential PET-MAD-S 1.6 cooled 6 melts of about 100 atoms (starting temperature 2600 to 2900 K) at 29 to 32 K/ps, with its pressure corrected to DFT's, to 45% of their starting temperature, and then to 300 K in a few ps. VASP, in r²SCAN at one k-point, without spin, then relaxed each glass's atoms and volume at 0 K. So fast a quench leaves more disorder than a real glass has, and the composition may really crystallise or unmix.", "cell": "Number 2 of 6. One cell's values scatter about the glass's.", "atoms_in_the_cell": {"Cu": 10, "P": 21, "Ta": 19, "Zr": 52}, "structure": {"method": "A learned potential's quench, relaxed in r²SCAN by VASP.", "cubic_cell_side_angstrom": 12.45, "positions_angstrom": {"Cu": [[2.49, 1.84, 10.54], [7.28, 1.12, 12.02], [0.37, 9.46, 4.42], [2.47, 6.89, 0.04], [2.01, 9.9, 2.81], [5.13, 12.26, 12.17], [8.86, 12.36, 1.44], [1.71, 5.27, 7.46], [1.86, 9.38, 0.38], [7.03, 7.36, 6.95]], "P": [[6.98, 8.28, 11.0], [7.11, 12.04, 4.64], [10.96, 9.13, 8.67], [5.95, 6.32, 1.79], [3.81, 1.58, 0.14], [1.63, 1.52, 3.22], [5.89, 11.59, 9.82], [10.79, 2.96, 11.14], [9.08, 4.51, 8.21], [5.48, 10.59, 1.36], [10.76, 0.0, 4.88], [10.43, 3.4, 3.03], [6.64, 3.02, 2.82], [3.36, 10.99, 6.06], [11.04, 8.42, 3.77], [1.08, 5.03, 0.76], [1.27, 11.24, 9.3], [9.63, 9.95, 0.66], [4.52, 1.97, 6.81], [0.42, 2.48, 7.85], [0.13, 12.32, 0.21]], "Ta": [[11.88, 0.19, 7.18], [10.39, 5.4, 10.11], [8.93, 0.14, 6.7], [10.13, 11.46, 8.97], [12.41, 7.14, 8.98], [2.32, 11.81, 11.41], [2.87, 5.67, 4.99], [10.11, 7.61, 1.65], [0.62, 7.15, 2.5], [10.2, 2.21, 8.64], [2.63, 7.57, 7.47], [2.78, 8.42, 4.69], [8.73, 7.69, 4.4], [5.46, 4.66, 9.96], [7.6, 6.27, 9.37], [4.88, 8.91, 6.58], [2.93, 6.09, 9.78], [7.91, 0.56, 9.31], [5.07, 7.72, 9.12]], "Zr": [[8.11, 5.0, 5.85], [10.59, 9.97, 6.12], [3.23, 4.09, 11.77], [3.38, 5.49, 2.18], [7.39, 9.73, 8.75], [5.69, 7.08, 4.35], [8.76, 2.56, 1.18], [6.95, 2.84, 7.75], [8.54, 1.76, 4.16], [11.49, 0.97, 2.5], [8.2, 5.31, 2.74], [5.91, 3.65, 0.44], [0.62, 4.11, 3.27], [0.09, 1.0, 10.12], [3.98, 0.68, 4.56], [1.21, 2.26, 0.62], [5.35, 3.74, 4.98], [2.44, 0.51, 7.69], [9.37, 10.7, 3.4], [8.13, 3.34, 10.6], [7.56, 9.7, 5.76], [11.95, 10.25, 11.01], [1.05, 11.93, 4.77], [10.07, 0.48, 11.61], [5.06, 10.36, 3.99], [0.93, 9.83, 7.23], [2.12, 8.8, 10.26], [3.85, 2.75, 2.59], [11.6, 4.77, 7.3], [5.03, 6.72, 11.88], [11.16, 2.51, 5.52], [10.73, 5.73, 4.24], [12.12, 10.13, 1.72], [5.83, 12.12, 7.08], [10.94, 4.77, 0.81], [9.66, 7.17, 7.47], [8.08, 5.94, 12.28], [3.15, 3.41, 8.54], [0.55, 4.26, 10.29], [0.29, 7.15, 5.69], [7.65, 10.94, 11.69], [3.82, 10.52, 8.71], [3.07, 11.99, 1.79], [4.93, 5.58, 7.2], [7.28, 8.6, 1.44], [2.06, 2.85, 5.64], [9.59, 8.23, 10.83], [5.21, 1.67, 10.16], [6.27, 0.53, 2.2], [3.97, 8.41, 1.85], [4.76, 9.69, 11.46], [12.38, 7.15, 11.94]]}}, "density": {"method": "The volume that VASP's r²SCAN gave after the learned potential's quench.", "known_error": "Against 31 measured amorphous metals it was 3% high on average, and its root-mean-square error in a change was 9%.", "g_per_cm3": 8.15}, "resistivity": {"method": "Calculated by the Kubo–Greenwood formula, in r²SCAN without spin, by our plane-wave PAW DFT code, at 500 eV on a shifted 3×3×3 mesh. The formula's delta function is broadened to a half-width of 0.1 eV at 1/e of its height. The conductivity is averaged over the axes. The structure is VASP's relaxed one, with no thermal motion, so the temperature enters only by the Fermi function. Spin–orbit coupling, localisation beyond the cell, and a real sample's impurities, voids and surfaces are left out.", "known_error": "It narrowly missed our bar on 93 measured amorphous metals with under 40% of Mn, Fe and Co. It was about 10% low on average, and the root-mean-square error of the logarithm was 26% (32% among films), against 53% for one constant. By a split made afterwards, the 71 that are based on transition metals give 21% against 28%, with 83% of clearly different pairs in the right order, where our bar is 85%. All ten that measure over 300 µΩ cm came out at 0.4 to 0.7 of that. Only one of the 93 held nitrogen, and none was a boride or phosphide of an early transition metal.", "at_300_k_microohm_cm": 197.0, "at_other_broadenings_microohm_cm": {"0.05 eV": 199.0, "0.2 eV": 188.0, "0.4 eV": 177.0}, "notes_on_the_results": {"cautions": ["Among the checked alloys that were calculated at 100 to 200 µΩ cm, one constant did as well as this method (22%), so a small difference from another such alloy may not be real."]}}, "density_of_states": {"method": "Our sums over the same levels, in r²SCAN without spin, by our plane-wave PAW DFT code, each broadened by exp(−x²/s²) with s = 0.15 eV, and counting both spins.", "known_error": "It wasn't checked against measurements. A measured Sommerfeld coefficient is larger than the bare one, by the electrons' coupling to vibrations and spins.", "at_the_fermi_level_per_ev_and_atom": 0.72}, "run_times": ["r²SCAN ground state and Kubo–Greenwood sums in our DFT code (102 atoms): 333 s on 16 vCPUs (AMD EPYC)."]}